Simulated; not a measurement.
{"formula": "Zr4Nb2C3P3", "space_group": "C2/c", "property": "plasma frequency and Fermi velocity", "method": {"name": "r²SCAN", "program": "The DFT code and BoltzTraP2 26.3.1", "known_error": "In our tests on 28 metals, its plasma frequencies missed the measured ones by 13% in the median and were mostly too high, most of all in the magnets Fe and FeSn, at 1.7 and 2.6 times the measured."}, "notes": ["BoltzTraP2 interpolated the bands from 3634 irreducible k-points. The sums over the Fermi surface are at 300 K, without spin–orbit coupling. The plasma frequency is Drude's, unscreened. All electrons are taken to have one mean free path λ, which isn't calculated. Correlations that make electrons heavier are left out."], "structure": {"cell": {"a": 10.185, "b": 5.886, "c": 12.477, "beta": 105.79}, "sites": [["Zr", "8f", 0.1187, 0.0814, 0.1054], ["Zr", "8f", 0.2139, 0.0841, 0.3946], ["Nb", "8f", 0.0515, 0.416, 0.9019], ["C", "4c", 0.25, 0.25, 0], ["C", "8f", 0.0819, 0.2546, 0.5], ["P", "4e", 0, 0.9023, 0.25], ["P", "8f", 0.1594, 0.4238, 0.2497]], "relaxed_in": "r²SCAN", "starting_structure": "a calculated one from the Open Quantum Materials Database"}, "values": {"plasma_frequency_eV": 3.1, "rms_fermi_velocity_1e5_m_per_s": 4.47, "resistivity_times_mean_free_path_1e-16_ohm_m2": 23.4, "lowest_plasma_frequency_eV": 2.18, "highest_plasma_frequency_eV": 3.5, "resistivity_times_mean_free_path_along_best_axis_1e-16_ohm_m2": 18.5, "resistivity_times_mean_free_path_along_worst_axis_1e-16_ohm_m2": 45.5}, "ground_state": {"method": "r²SCAN", "program": "dft", "energy_above_hull_meV_per_atom": 34, "magnetic_order": "none"}, "notes_on_the_results": {"notes": ["The plasma frequency is 3.50 eV along b, 3.44 along a and 2.18 normal to the ab plane, with a root mean square of 3.10. On their own k-mesh, these sums have 0.28 states per eV and atom at the Fermi level.", "The resistivity times λ is 18.5 × 10⁻¹⁶ Ω m² along b, 19.3 along a and 45.5 normal to the ab plane, with a harmonic mean of 23.4."]}, "run_times": {"this_property": ["r²SCAN single point with band energies, 13 runs (24 atoms, 144 k-points): from 39 s (bands at 72 k-points) to 3.6 min (bands at 909 k-points) on 16 vCPUs, summing to 23 min.", "BoltzTraP2, band interpolation and Boltzmann transport, 4 runs (24 atoms, 10 bands): from 4 s (72 irreducible k-points) to 11 s (1,145 irreducible k-points) on 4 vCPUs (AMD EPYC), summing to 24 s.", "BoltzTraP2, band interpolation and Boltzmann transport (24 atoms, 10 bands, 3,634 irreducible k-points): 32 s on 32 vCPUs (AMD EPYC).", "Together these used 6.5 vCPU-hours."]}}